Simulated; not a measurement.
{"formula": "SrAl2Si2O8", "space_group": "P-3c1", "property": "infrared spectrum", "method": {"name": "r²SCAN, from the harmonic vibrations at Γ and the Born charges", "program": "dft", "known_error": "In our tests of r²SCAN on 200 measured infrared and Raman lines of 41 crystals, half of the frequencies were within 1.6% and nine in ten within 7%, soft ones worst, but no intensity was compared with a measurement."}, "notes": ["By symmetry, the optical modes are 6A1g + 12Eg, seen in Raman spectra alone; 6A2u + 13Eu, seen in infrared spectra alone; and 7A1u + 6A2g, seen in neither.", "Only a few kinds of bond are examined in naming a mode's motion, so it may also stretch others.", "The lines are at their harmonic, transverse frequencies. Stability away from Γ wasn't calculated. Intensities are areas, averaged over directions and for a mole of the formula as it's written. A relative one has the largest as 100, and is null where symmetry forbids the line. Brackets give the direction of the field that is absorbed. Only the main shares of the kinetic energy are given.", "The remaining notes are on the crystal's structure and ground state.", "The gap in r²SCAN is typically 20 to 30% too narrow, by our tests."], "values": {"infrared_active_lines": 19, "strongest_line_cm-1": 909, "its_intensity_km_per_mol": 3210, "total_intensity_km_per_mol": 8549, "highest_polar_longitudinal_frequency_cm-1": 1270, "lines": [{"frequency_cm-1": 68, "symmetry": "Eg", "relative_intensity": null, "raman_active": true, "kinetic_energy": "O 55%, Si 23%, Al 22%"}, {"frequency_cm-1": 70, "symmetry": "Eu (⊥ c)", "relative_intensity": 0, "raman_active": false, "kinetic_energy": "Sr 51%, O 25%"}, {"frequency_cm-1": 113, "symmetry": "Eu (⊥ c)", "relative_intensity": 5, "raman_active": false, "kinetic_energy": "Sr 59%, O 31%"}, {"frequency_cm-1": 114, "symmetry": "Eg", "relative_intensity": null, "raman_active": true, "kinetic_energy": "O 54%, Al 24%, Si 22%"}, {"frequency_cm-1": 120, "symmetry": "A2g", "relative_intensity": null, "raman_active": false, "kinetic_energy": "O 52%, Si 24%, Al 24%"}, {"frequency_cm-1": 127, "symmetry": "Eu (⊥ c)", "relative_intensity": 0, "raman_active": false, "kinetic_energy": "Sr 45%, O 36%"}, {"frequency_cm-1": 152, "symmetry": "Eu (⊥ c)", "relative_intensity": 3, "raman_active": false, "kinetic_energy": "O 80%, Sr 16%"}, {"frequency_cm-1": 156, "symmetry": "A1u", "relative_intensity": null, "raman_active": false, "kinetic_energy": "Sr 96%"}, {"frequency_cm-1": 158, "symmetry": "A2u (∥ c)", "relative_intensity": 5, "raman_active": false, "kinetic_energy": "Sr 65%, O 28%"}, {"frequency_cm-1": 170, "symmetry": "Eg", "relative_intensity": null, "raman_active": true, "kinetic_energy": "O 95%"}, {"frequency_cm-1": 234, "symmetry": "A1u", "relative_intensity": null, "raman_active": false, "kinetic_energy": "O 87%"}, {"frequency_cm-1": 238, "symmetry": "Eu (⊥ c)", "relative_intensity": 2, "raman_active": false, "kinetic_energy": "O 90%"}, {"frequency_cm-1": 241, "symmetry": "Eg", "relative_intensity": null, "raman_active": true, "kinetic_energy": "O 92%"}, {"frequency_cm-1": 249, "symmetry": "A1g", "relative_intensity": null, "raman_active": true, "kinetic_energy": "O 70%, Si 20%"}, {"frequency_cm-1": 269, "symmetry": "A2u (∥ c)", "relative_intensity": 0, "raman_active": false, "kinetic_energy": "O 84%"}, {"frequency_cm-1": 286, "symmetry": "A2g", "relative_intensity": null, "raman_active": false, "kinetic_energy": "O 96%"}, {"frequency_cm-1": 305, "symmetry": "A1g", "relative_intensity": null, "raman_active": true, "kinetic_energy": "O 54%, Al 28%, Si 19%"}, {"frequency_cm-1": 310, "symmetry": "A1u", "relative_intensity": null, "raman_active": false, "kinetic_energy": "O 36%, Al 35%, Si 29%"}, {"frequency_cm-1": 344, "symmetry": "Eu (⊥ c)", "relative_intensity": 0, "raman_active": false, "kinetic_energy": "O 83%"}, {"frequency_cm-1": 358, "symmetry": "Eg", "relative_intensity": null, "raman_active": true, "kinetic_energy": "O 84%"}, {"frequency_cm-1": 388, "symmetry": "Eu (⊥ c)", "relative_intensity": 15, "raman_active": false, "kinetic_energy": "O 82%, Al 15%"}, {"frequency_cm-1": 396, "symmetry": "Eg", "relative_intensity": null, "raman_active": true, "kinetic_energy": "O 83%, Al 15%"}, {"frequency_cm-1": 422, "symmetry": "A1g", "relative_intensity": null, "raman_active": true, "kinetic_energy": "O 71%, Al 20%"}, {"frequency_cm-1": 423, "symmetry": "A1u", "relative_intensity": null, "raman_active": false, "kinetic_energy": "O 67%, Al 21%"}, {"frequency_cm-1": 474, "symmetry": "Eu (⊥ c)", "relative_intensity": 2, "raman_active": false, "kinetic_energy": "O 58%, Si 22%, Al 20%"}, {"frequency_cm-1": 476, "symmetry": "Eg", "relative_intensity": null, "raman_active": true, "kinetic_energy": "O 60%, Si 22%, Al 18%"}, {"frequency_cm-1": 491, "symmetry": "Eu (⊥ c)", "relative_intensity": 15, "raman_active": false, "kinetic_energy": "O 66%, Si 17%, Al 16%"}, {"frequency_cm-1": 492, "symmetry": "Eg", "relative_intensity": null, "raman_active": true, "kinetic_energy": "O 67%, Si 18%, Al 15%"}, {"frequency_cm-1": 569, "symmetry": "A2u (∥ c)", "relative_intensity": 20, "raman_active": false, "kinetic_energy": "Al 62%, O 34%"}, {"frequency_cm-1": 582, "symmetry": "A2g", "relative_intensity": null, "raman_active": false, "kinetic_energy": "Al 52%, Si 34%"}, {"frequency_cm-1": 617, "symmetry": "A2u (∥ c)", "relative_intensity": 14, "raman_active": false, "kinetic_energy": "O 51%, Si 46%"}, {"frequency_cm-1": 674, "symmetry": "Eu (⊥ c)", "relative_intensity": 12, "raman_active": false, "kinetic_energy": "Al 40%, O 39%, Si 22%"}, {"frequency_cm-1": 675, "symmetry": "Eu (⊥ c)", "relative_intensity": 13, "raman_active": false, "kinetic_energy": "Al 40%, O 39%, Si 21%"}, {"frequency_cm-1": 677, "symmetry": "A2g", "relative_intensity": null, "raman_active": false, "kinetic_energy": "O 80%"}, {"frequency_cm-1": 684, "symmetry": "Eg", "relative_intensity": null, "raman_active": true, "kinetic_energy": "O 40%, Al 40%, Si 20%"}, {"frequency_cm-1": 685, "symmetry": "Eg", "relative_intensity": null, "raman_active": true, "kinetic_energy": "O 41%, Al 40%, Si 19%"}, {"frequency_cm-1": 807, "symmetry": "A1g", "relative_intensity": null, "raman_active": true, "kinetic_energy": "O 41%, Al 39%, Si 20%"}, {"frequency_cm-1": 808, "symmetry": "A1u", "relative_intensity": null, "raman_active": false, "kinetic_energy": "O 41%, Al 38%, Si 21%"}, {"frequency_cm-1": 908, "symmetry": "Eu (⊥ c)", "relative_intensity": 6, "raman_active": false, "kinetic_energy": "O 66%, Si 32%", "motion": "stretches Si–O"}, {"frequency_cm-1": 909, "symmetry": "Eu (⊥ c)", "relative_intensity": 100, "raman_active": false, "kinetic_energy": "O 66%, Si 32%", "motion": "stretches Si–O"}, {"frequency_cm-1": 912, "symmetry": "Eg", "relative_intensity": null, "raman_active": true, "kinetic_energy": "O 65%, Si 34%", "motion": "stretches Si–O"}, {"frequency_cm-1": 912, "symmetry": "Eg", "relative_intensity": null, "raman_active": true, "kinetic_energy": "O 65%, Si 34%", "motion": "stretches Si–O"}, {"frequency_cm-1": 931, "symmetry": "A1g", "relative_intensity": null, "raman_active": true, "kinetic_energy": "O 89%", "motion": "stretches Si–O"}, {"frequency_cm-1": 934, "symmetry": "A1u", "relative_intensity": null, "raman_active": false, "kinetic_energy": "O 89%", "motion": "stretches Si–O"}, {"frequency_cm-1": 947, "symmetry": "A2g", "relative_intensity": null, "raman_active": false, "kinetic_energy": "O 86%", "motion": "stretches Si–O"}, {"frequency_cm-1": 947, "symmetry": "A2u (∥ c)", "relative_intensity": 0, "raman_active": false, "kinetic_energy": "O 86%", "motion": "stretches Si–O"}, {"frequency_cm-1": 1129, "symmetry": "A1g", "relative_intensity": null, "raman_active": true, "kinetic_energy": "O 76%, Si 21%", "motion": "stretches Si–O"}, {"frequency_cm-1": 1129, "symmetry": "A1u", "relative_intensity": null, "raman_active": false, "kinetic_energy": "O 76%, Si 21%", "motion": "stretches Si–O"}, {"frequency_cm-1": 1180, "symmetry": "A2u (∥ c)", "relative_intensity": 53, "raman_active": false, "kinetic_energy": "O 77%, Si 18%", "motion": "stretches Si–O"}, {"frequency_cm-1": 1270, "symmetry": "A2g", "relative_intensity": null, "raman_active": false, "kinetic_energy": "O 71%, Si 21%", "motion": "stretches Si–O"}]}, "structure": {"cell": {"a": 5.195, "c": 15.22}, "sites": [["Sr", "2b", 0, 0, 0], ["Al", "4d", "1/3", "2/3", 0.1446], ["Si", "4d", "1/3", "2/3", 0.3606], ["O", "4d", "1/3", "2/3", 0.2565], ["O", "12g", 0.0124, 0.41, 0.3993]], "relaxed_in": "r²SCAN", "starting_structure": "a calculated one from the Materials Project"}, "ground_state": {"method": "r²SCAN", "program": "dft", "energy_above_hull_meV_per_atom": 8, "magnetic_order": "none"}, "notes_on_the_results": {"notes": ["The Born charges, as means over directions and each element's atoms, are 2.51 for Sr, 2.65 for Al, 3.04 for Si and −1.74 for O. A line's dipole needn't follow from the mean Born charges, since their principal values run from −2.73 to −1.17 for O.", "The remaining notes are on the crystal's structure and ground state.", "The crystal lies 8 meV per atom above another structure of this formula, one from OQMD in space group P2_1/c."]}, "run_times": {"this_property": ["r²SCAN DFPT Γ-point phonons, permittivity and Born charges with their ground state (26 atoms, 36 k-points, further k-points of its own for the field's response): 56 s on 16 vCPUs (Intel Xeon)."]}}